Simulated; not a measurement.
{"material": "amorphous Sb₂₉Te₇₁", "family": "infrared chalcogenide glasses", "design": {"base": "Te", "second": "Sb", "second_percent": 29, "third": null, "third_percent": 0, "fourth": null, "fourth_percent": 0}, "nominal_atomic_percent": {"Sb": 29.0, "Te": 71.0}, "method": "One cell of this glass, which learned potentials quenched from the melt and DFT then relaxed. One cell's values scatter about the glass's. The melts were cooled under a load, which was chosen to bring six trial glasses near their measured densities. So fast a quench leaves more disorder than a real glass has, and the composition may really crystallise or unmix. VASP then calculated the cells in r²SCAN+rVV10 at one k-point, without spin. A learned potential proposes how the ions follow a strain or a field, and directions in which it slides are pinned. That can leave one cell's modulus a fifth too high. The moduli are Voigt's averages, an upper bound. Neighbours are counted within 0.4 Å of the sum of their covalent radii but not across four-membered rings, and their means are over the atoms. The mean bond length averages each kind of bond's median. The formation energy is from the elements' crystals and molecules, with no correction. The electrons' responses are plain r²SCAN's. The spectrum is of independent electrons on a finer mesh, with the empty bands raised by HSE06's shift. Tauc's line is fitted where α is 100,000 to 400,000 per cm. The index is at 1550 nm, from that spectrum alone. The index leaves out the defects' absorption, below the Tauc gap or under 0.25 eV in r²SCAN. A nearly gapless cell's index can be a fifth from the others'.", "check_against_measurements": {"summary": "Against measurements on chalcogenide films and glasses, this method's mean error, and its root-mean-square error in a change, were: density 3% low and 4% (32 cases, and 1 with no value); Young's modulus 14% low and 20% (32 cases); index 7% high and 11% (18 cases); dielectric constant κ 4% high and 24% (8 cases, and 2 with no value); Tauc gap 22% low and 29% (27 cases). Over amorphous materials of all sorts, they were 1% high and 2% for 50 bond lengths, and 1% high and 13% for 53 coordination numbers. Between like materials the Tauc gap did no better than predicting no change. There were too few cases to judge dielectric constant κ. No formation energy or thermal conductivity was compared.", "properties": {"density": {"bar": "met", "least_change_taken_as_resolved": "10%"}, "Young's modulus": {"bar": "missed, with an error in a change of 20%, against a bar of 13% and 44% for predicting no change", "least_change_taken_as_resolved": "22%"}, "refractive index": {"bar": "missed, with an error in a change of 11%, against a bar of 3.5% and 22% for predicting no change", "least_change_taken_as_resolved": "13%"}, "mean bond length": {"bar": "missed, with an error in a change of 2.7% among films, against a bar of 2% and 22% for predicting no change", "least_change_taken_as_resolved": "4%"}, "mean coordination number": {"bar": "missed, with an error in a change of 13% (15% among films), against a bar of 10% and 69% for predicting no change", "least_change_taken_as_resolved": "17%"}}, "failed": {"Tauc gap, between like materials": "an error in a change of 29%, against a bar of 9% and 24% for predicting no change"}}, "atoms_in_the_cell": {"Sb": 28, "Te": 69}, "density_g_per_cm3": 5.882, "youngs_modulus_gpa": 19.156, "mean_coordination": 2.515, "mean_bond_length_angstrom": 2.897, "formation_energy_ev_per_atom": 0.04, "refractive_index": 5.047, "bulk_modulus_gpa": 16.016, "shear_modulus_gpa": 7.364, "hse06_gap_between_levels_at_gamma_ev": 0.287, "failures": ["It gave no response to a field. Its gap in r²SCAN is under 0.25 eV, which is too narrow for a finite field."], "structure_from_the_learned_potential": {"cubic_cell_side_angstrom": 14.892, "positions_angstrom": {"Sb": [[7.229, 7.589, 13.206], [3.875, 6.555, 8.333], [0.433, 9.281, 2.105], [8.56, 7.286, 7.303], [10.901, 3.747, 11.177], [12.207, 7.25, 3.515], [8.15, 12.509, 7.225], [14.738, 1.805, 4.451], [14.388, 13.215, 13.407], [1.892, 13.202, 2.756], [8.289, 11.982, 13.941], [11.395, 12.844, 10.187], [13.088, 11.597, 4.844], [3.177, 8.282, 11.736], [4.809, 13.03, 5.705], [5.982, 2.32, 2.09], [7.725, 4.929, 1.993], [10.763, 3.937, 5.09], [11.279, 10.379, 1.018], [14.291, 10.115, 10.447], [0.306, 2.321, 13.151], [1.704, 3.336, 8.525], [3.795, 3.933, 5.356], [4.646, 14.571, 9.805], [4.164, 10.521, 9.317], [0.295, 14.523, 9.518], [0.257, 5.025, 1.864], [4.575, 4.564, 14.156]], "Te": [[9.033, 14.122, 12.191], [4.164, 13.216, 12.922], [5.095, 10.583, 0.12], [2.166, 7.045, 2.471], [11.085, 5.258, 13.856], [10.103, 10.423, 6.944], [14.53, 9.074, 5.262], [2.814, 12.997, 8.22], [7.591, 4.825, 13.885], [14.174, 6.14, 9.048], [10.727, 0.826, 13.742], [4.436, 7.724, 14.303], [8.813, 2.007, 0.63], [0.314, 8.322, 12.815], [2.253, 1.587, 10.745], [10.41, 7.721, 12.876], [4.7, 3.725, 8.153], [13.887, 1.966, 7.877], [1.822, 5.742, 6.214], [0.467, 13.322, 5.195], [8.538, 1.692, 9.716], [7.502, 12.624, 4.497], [2.274, 1.534, 6.44], [4.765, 4.958, 2.238], [13.519, 12.154, 8.339], [1.782, 8.91, 8.761], [5.822, 8.055, 10.1], [2.572, 5.676, 10.899], [4.845, 6.901, 5.418], [1.407, 12.487, 11.403], [13.213, 0.29, 11.554], [1.24, 10.406, 14.364], [13.204, 0.723, 1.969], [11.82, 14.612, 5.367], [13.743, 4.456, 4.851], [9.256, 5.956, 10.377], [1.525, 0.192, 14.593], [11.389, 3.09, 8.285], [10.277, 0.979, 3.167], [6.396, 9.422, 2.272], [7.531, 7.285, 4.67], [13.113, 2.894, 0.291], [4.678, 1.781, 14.542], [10.096, 14.636, 7.531], [9.671, 12.72, 1.323], [13.44, 5.065, 11.543], [9.747, 10.473, 9.689], [4.018, 0.026, 3.462], [2.264, 9.929, 5.806], [7.651, 3.78, 4.901], [1.85, 2.82, 2.693], [10.792, 5.024, 2.434], [6.62, 1.672, 11.728], [10.473, 9.512, 3.594], [5.586, 10.371, 6.918], [8.128, 4.552, 8.153], [3.179, 10.684, 3.248], [11.106, 6.491, 6.41], [12.415, 8.244, 9.299], [13.457, 11.968, 2.029], [1.502, 4.812, 14.125], [6.103, 0.108, 7.373], [13.228, 7.736, 0.862], [6.166, 12.325, 11.062], [8.501, 8.36, 0.752], [6.152, 13.409, 0.25], [7.818, 0.953, 4.619], [5.195, 4.165, 11.274], [12.229, 11.122, 12.375]]}}, "structure_relaxed_by_dft": {"cubic_cell_side_angstrom": 15.107, "positions_angstrom": {"Sb": [[7.797, 7.695, 13.54], [3.668, 6.756, 8.336], [0.538, 9.347, 2.216], [8.436, 7.567, 7.657], [11.123, 3.855, 11.559], [12.414, 7.253, 3.782], [7.986, 12.818, 7.299], [14.888, 1.701, 4.315], [14.633, 13.596, 13.574], [1.782, 13.328, 2.704], [8.785, 11.937, 13.898], [11.538, 13.258, 10.388], [13.267, 11.779, 4.985], [2.876, 8.298, 11.893], [4.822, 13.502, 5.537], [5.969, 2.655, 2.151], [8.106, 4.619, 1.589], [10.285, 4.071, 6.178], [11.431, 10.387, 1.226], [14.447, 10.44, 10.618], [0.304, 2.477, 13.411], [1.792, 3.385, 8.432], [3.436, 3.765, 5.046], [4.728, 14.808, 9.861], [4.395, 10.528, 9.532], [0.527, 14.531, 9.679], [0.322, 5.16, 1.896], [4.731, 4.719, 14.209]], "Te": [[9.221, 14.327, 12.356], [4.831, 13.246, 12.808], [5.313, 10.433, 14.871], [2.277, 7.054, 2.689], [11.194, 5.264, 14.383], [9.997, 10.711, 7.198], [14.763, 9.227, 5.402], [2.946, 13.103, 8.425], [7.682, 4.842, 13.796], [14.273, 6.418, 9.353], [11.007, 0.829, 13.869], [4.05, 7.808, 14.398], [9.095, 1.742, 0.606], [0.138, 8.499, 13.085], [2.55, 1.492, 10.664], [10.687, 7.683, 13.143], [4.787, 4.155, 7.818], [14.304, 1.884, 7.871], [1.448, 5.457, 6.135], [0.447, 13.6, 5.203], [8.663, 1.747, 10.001], [7.449, 12.932, 4.507], [2.39, 1.472, 6.42], [5.35, 5.487, 2.116], [13.636, 12.346, 8.529], [1.79, 9.368, 8.818], [5.68, 7.873, 10.075], [2.377, 5.652, 10.889], [4.81, 8.041, 5.597], [1.439, 12.644, 11.703], [13.573, 0.347, 11.662], [1.163, 10.53, 14.652], [13.513, 0.65, 1.909], [11.848, 14.725, 5.564], [13.855, 4.483, 4.81], [9.614, 6.079, 10.536], [1.567, 0.342, 14.713], [11.834, 2.547, 8.919], [10.429, 0.968, 3.188], [6.332, 9.393, 2.111], [7.475, 7.375, 5.021], [13.311, 2.923, 0.339], [4.796, 1.891, 14.799], [10.08, 14.883, 7.674], [9.894, 12.787, 1.249], [13.554, 5.339, 11.839], [9.744, 10.919, 9.94], [3.938, 15.104, 3.321], [2.241, 10.16, 5.93], [7.683, 3.982, 4.84], [1.841, 2.809, 2.599], [11.346, 4.543, 3.266], [6.623, 1.734, 11.879], [10.686, 9.591, 3.825], [5.688, 10.508, 6.958], [8.256, 4.712, 8.413], [3.206, 10.929, 3.229], [10.997, 6.786, 6.64], [12.578, 8.566, 9.387], [13.679, 11.987, 2.161], [1.581, 4.872, 14.406], [6.013, 0.402, 7.293], [13.483, 7.694, 1.103], [6.849, 12.252, 10.995], [8.661, 8.275, 1.055], [6.58, 13.24, 15.071], [7.992, 1.113, 4.605], [4.984, 4.084, 11.309], [12.403, 11.468, 12.506]]}}, "run_times": ["melt and quench on a learned NEP in LAMMPS, and an anneal on PET-MAD-S 1.6, 6 runs (97 to 103 atoms): 599 to 1,339 s each on 4 vCPUs (AMD EPYC, Intel Xeon).", "r²SCAN+rVV10 relaxation in VASP, 6 runs (97 to 103 atoms): 1,219 to 2,333 s each on 16 vCPUs (AMD EPYC, Intel Xeon).", "a step, with no result, 4 runs: 64 to 6,261 s each on 16 vCPUs (AMD EPYC, Intel Xeon).", "r²SCAN+rVV10 elastic constants in VASP, 6 runs (97 to 103 atoms): 1,023 to 2,015 s each on 16 vCPUs (AMD EPYC, Intel Xeon).", "HSE06 levels in VASP, 4 runs (97 to 103 atoms): 208 to 339 s each on 16 vCPUs (AMD EPYC, Intel Xeon).", "r²SCAN optical spectrum in VASP, 4 runs (97 to 103 atoms): 397 to 529 s each on 16 vCPUs (AMD EPYC, Intel Xeon)."]}